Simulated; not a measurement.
{"formula": "CaRu2AsP", "space_group": "I4mm", "property": "optical response and colour of a metal", "method": {"name": "r²SCAN", "program": "dft", "known_error": "In our tests on 21 metals, its reflectance near 633 nm missed the measured one by 4 percentage points in the median, but by 19 to 28 in copper, TiN and AuAl₂, and in an earlier test by 38 in VN."}, "notes": ["The spectrum is that of independent particles, without local fields or spin–orbit coupling. The free electrons' damping isn't calculated, but taken as 0.1 eV. The transitions between bands are smeared by 0.1 eV, and their lifetimes, which would smooth peaks and dips, are left out.", "A reflectance is a flat surface's at normal incidence, and the colour is that of its mirror reflection in daylight. They and ε are means over polarisations. The film is free-standing and has that mean ε, and the sunlight is AM1.5G. The sphere is far smaller than the wavelength, and a value for a range is a mean over photon energy.", "The lowest plasmon is taken as the first energy at which ε₁ rises through zero with an ε₂ under 2, or under 5 if that zero is sharp. The strongest peak of energy loss can lie far higher. Over 8 eV ε₁ often grazes zero, so the plasmon can be many eV wide, and another zero could have counted. Its energy hasn't been tested against measurement."], "structure": {"cell": {"a": 4.104, "c": 10.171}, "sites": [["Ca", "2a", 0, 0, 0], ["Ru", "4b", 0, 0.5, 0.243], ["As", "2a", 0, 0, 0.3704], ["P", "2a", 0, 0, 0.6396]], "relaxed_in": "r²SCAN", "starting_structure": "a calculated one from the Open Quantum Materials Database"}, "values": {"unscreened_plasma_energy_of_free_electrons_eV": 3.96, "least_unscreened_plasma_energy_over_polarisations_eV": 3.59, "polarisation_of_plasmon_and_onset": "along c", "lowest_plasmon_eV": 20.06, "interband_onset_eV": null, "reflectance_percent": {"450 nm": 43, "550 nm": 47, "633 nm": 45, "650 nm": 44}, "permittivity_at_633_nm": {"ε1": 7.1, "ε2": 17}, "interband_ε2": {"0.5 eV": 12, "0.75 eV": 15, "1 eV": 14, "1.25 eV": 16, "1.5 eV": 14, "2 eV": 17, "3 eV": 13, "5 eV": 10}, "colour_CIELAB": {"L*": 74, "a*": -2, "b*": 3, "C*": 3}, "sunlight_absorbed_by_an_opaque_piece_percent": 52, "daylight_through_a_10_nm_film_percent": 28, "width_of_hyperbolic_range_eV": 0.0, "absorption_of_a_small_sphere_in_water_um2_per_um3": {"400 to 700 nm": 16, "700 to 1350 nm": 6.8}, "mean_interband_ε2_from_800_to_2500_nm": 14}, "ground_state": {"method": "r²SCAN", "program": "dft", "energy_above_hull_meV_per_atom": 0, "magnetic_order": "none"}, "notes_on_the_results": {"notes": ["The free electrons' plasma energy is 3.96 eV (3.6 across c and 4.6 along c). The plasmon is given for light polarised along c, where the crystal conducts best. That polarisation's ε₁ first rises through zero at 1.69 eV, but with an ε₂ of 8.3 that is too damped to count as a plasmon. The lowest zero that is sharp, or has little loss, is the plasmon at 20.06 eV.", "Up to 8 eV, the mean ε₂ of the transitions between bands has local peaks of 17 at 2.0 eV and 10 at 4.9 eV. For light polarised along c, the ε₂ of the transitions between bands is already over 1 at 0.3 eV, the lowest energy that is looked at, so no onset is given. A clear window, in which it stays under 1 just above the plasmon, is looked for only where the plasmon lies under 5 eV.", "At 633 nm, by axis, ε is 8.2 + 20i across c and 4.8 + 10i along c. Depending on the polarisation, it reflects 49% across c and 37% along c, a contrast of 13 points by the unrounded values.", "The absorption of a small sphere of it in water has no strong, clear peak between 0.5 and 5 eV, but rises to 43 μm² per μm³ by 5 eV. The sphere's plasmon needs ε₁ near −3.5 and a small ε₂.", "From 6.58 eV to 8 eV, the highest that is looked at, ε₁ is negative for one polarisation and positive for another, and that is the widest of several such stretches. But to count as hyperbolic it has to be larger in size than ε₂ in both, and no such range is 0.05 eV wide. Within that stretch it comes nearest at 7.39 eV, where ε is 0.78 + 4.9i across c and −1.0 + 6.9i along c."]}, "run_times": {"this_property": ["r²SCAN single point with independent-particle optics (5 atoms, 864 k-points, 41 empty bands, k·p interpolation between the k-points): 6.6 min on 4 vCPUs (AMD EPYC)."]}}